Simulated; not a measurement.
{"material": "amorphous Si₇₄P₁₁B₈Al₇ oxide", "family": "silicate glasses and oxynitrides", "design": {"base": "Si", "second": "B", "second_percent": 8, "third": "Al", "third_percent": 7, "fourth": "P", "fourth_percent": 11, "nitrogen": 0}, "nominal_atomic_percent": {"Al": 2.35, "B": 2.68, "O": 66.44, "P": 3.69, "Si": 24.83}, "method": "One cell of this glass, which learned potentials quenched from the melt and DFT then relaxed. One cell's values scatter about the glass's. Springs kept the hot anions from pairing. So fast a quench leaves more disorder than a real glass has, and the composition may really crystallise or unmix. VASP then calculated the cells in r²SCAN+rVV10 at one k-point, without spin. A cell counts as relaxed if no force is over 0.15 eV/Å. A learned potential proposes how the ions follow a strain or a field, and directions in which it slides are pinned. That can leave one cell's modulus a fifth too high. The moduli are Voigt's averages, an upper bound. Neighbours are counted within 1.32 times the cation's usual distance to its three nearest anions, and their means are over the cations. The mean bond length averages each kind of bond's median. The formation energy is from the elements' crystals and molecules, whose runs had their own cutoff and k-meshes, with no correction. The electrons' responses are plain r²SCAN's. The spectrum is of independent electrons on a finer mesh, with the empty bands raised by HSE06's shift. Tauc's line is fitted where α is 30,000 to 200,000 per cm, and no gap is given where it ends well below the cells' lowest transitions. The index is at 633 nm, from ε∞ in a finite field, with that spectrum's dispersion.", "check_against_measurements": {"summary": "Against measurements on dense films and bulk glasses of oxides and oxynitrides, this method's mean error, and its root-mean-square error in a change, were: density 1% low and 5% (45 cases); Young's modulus 18% low and 21% (29 cases); index 1% high and 3% (34 cases); dielectric constant κ 3% low and 37% (76 cases); Tauc gap 13% low and 23% (31 cases, and 1 with no value). Over amorphous materials of all sorts, they were 1% high and 2% for 50 bond lengths, and 1% high and 13% for 53 coordination numbers. No formation energy or thermal conductivity was compared.", "properties": {"density": {"bar": "met", "least_change_taken_as_resolved": "12%"}, "Young's modulus": {"bar": "missed, with an error in a change of 21% (23% among films), against a bar of 11% and 64% for predicting no change", "least_change_taken_as_resolved": "26%"}, "refractive index": {"bar": "missed, with an error in a change of 4.1% among films, against a bar of 3.5% and 19% for predicting no change", "least_change_taken_as_resolved": "7%"}, "dielectric constant κ": {"bar": "missed, with an error in a change of 37% (45% among films), against a bar of 15% and 90% for predicting no change", "least_change_taken_as_resolved": "57%"}, "Tauc gap": {"bar": "missed, with an error in a change of 23%, against a bar of 9% and 39% for predicting no change", "least_change_taken_as_resolved": "26%"}, "mean bond length": {"bar": "missed, with an error in a change of 2.7% among films, against a bar of 2% and 22% for predicting no change", "least_change_taken_as_resolved": "4%"}, "mean coordination number": {"bar": "missed, with an error in a change of 13% (15% among films), against a bar of 10% and 69% for predicting no change", "least_change_taken_as_resolved": "17%"}}}, "atoms_in_the_cell": {"Al": 2, "B": 2, "O": 66, "P": 4, "Si": 25}, "density_g_per_cm3": 2.242, "youngs_modulus_gpa": 63.237, "mean_coordination": 3.939, "mean_bond_length_angstrom": 1.608, "formation_energy_ev_per_atom": -2.844, "static_dielectric_constant": 4.236, "refractive_index": 1.47, "tauc_gap_ev": 7.678, "bulk_modulus_gpa": 43.065, "shear_modulus_gpa": 25.189, "electronic_dielectric_constant": 2.139, "hse06_gap_between_levels_at_gamma_ev": 6.698, "failures": [], "structure_from_the_learned_potential": {"cubic_cell_side_angstrom": 11.312, "positions_angstrom": {"Al": [[5.269, 1.297, 7.423], [9.672, 4.538, 9.089]], "B": [[4.056, 10.062, 8.496], [9.83, 2.45, 5.466]], "O": [[2.736, 9.718, 8.563], [10.862, 8.889, 11.258], [3.475, 3.625, 4.548], [0.485, 10.618, 9.607], [7.08, 8.011, 8.136], [6.656, 3.867, 7.397], [4.863, 0.206, 2.001], [4.98, 9.103, 8.992], [4.785, 5.522, 5.765], [2.471, 6.074, 4.592], [9.419, 7.723, 7.038], [6.669, 1.379, 6.406], [6.038, 7.022, 11.101], [0.552, 4.293, 4.369], [2.251, 4.668, 6.676], [5.028, 8.25, 6.611], [5.079, 6.66, 8.629], [6.651, 10.744, 3.604], [8.807, 2.907, 6.223], [6.614, 2.297, 0.144], [1.299, 2.549, 7.851], [6.63, 3.755, 4.986], [4.531, 2.879, 1.375], [4.543, 11.218, 8.066], [0.596, 1.993, 2.747], [6.844, 11.252, 10.181], [8.401, 3.302, 9.314], [7.586, 7.203, 1.936], [5.991, 2.121, 8.983], [10.724, 8.762, 5.058], [7.562, 0.019, 1.316], [10.805, 6.637, 0.888], [10.941, 4.493, 7.858], [0.088, 6.676, 3.553], [6.557, 4.432, 1.552], [6.715, 5.888, 3.856], [4.075, 1.04, 4.293], [1.815, 4.97, 9.147], [5.701, 8.879, 1.775], [4.424, 1.027, 10.764], [10.745, 1.668, 6.086], [3.227, 3.323, 10.465], [8.569, 5.857, 8.67], [1.104, 11.31, 7.189], [10.753, 4.207, 1.972], [7.696, 9.029, 0.028], [2.232, 11.206, 2.706], [6.583, 2.085, 2.594], [9.417, 10.96, 10.751], [1.502, 8.175, 1.426], [1.501, 4.921, 0.47], [4.225, 9.74, 3.764], [8.886, 7.225, 4.005], [0.305, 6.552, 6.08], [0.237, 11.305, 0.925], [7.364, 6.172, 6.279], [6.644, 8.285, 4.09], [0.456, 8.817, 7.568], [10.422, 4.6, 10.653], [10.425, 8.656, 2.32], [6.029, 4.62, 9.889], [3.78, 5.816, 10.751], [1.863, 1.708, 5.382], [4.091, 2.274, 6.677], [2.229, 1.619, 0.783], [9.857, 2.762, 4.123]], "P": [[5.51, 8.033, 7.973], [0.077, 8.052, 1.155], [6.095, 3.066, 1.445], [7.462, 7.133, 3.463]], "Si": [[7.924, 10.624, 11.22], [10.914, 7.963, 6.502], [3.579, 2.191, 0.208], [1.269, 0.864, 1.822], [1.202, 10.107, 8.234], [10.391, 7.897, 3.747], [11.189, 5.038, 0.636], [2.542, 4.792, 10.552], [5.244, 6.011, 10.123], [8.14, 6.876, 7.543], [0.921, 1.503, 6.671], [3.293, 4.964, 5.452], [10.955, 10.496, 10.963], [11.123, 3.321, 3.275], [6.446, 0.472, 2.385], [3.757, 11.214, 3.208], [7.212, 2.861, 6.203], [6.332, 5.297, 5.388], [5.737, 9.41, 3.327], [6.897, 3.616, 8.968], [5.962, 1.254, 10.37], [6.695, 8.04, 0.804], [1.204, 4.19, 7.864], [0.872, 5.858, 4.703], [3.4, 2.165, 5.248]]}}, "structure_relaxed_by_dft": {"cubic_cell_side_angstrom": 11.319, "positions_angstrom": {"Al": [[5.268, 1.297, 7.44], [9.672, 4.547, 9.091]], "B": [[4.06, 10.066, 8.517], [9.829, 2.453, 5.464]], "O": [[2.735, 9.731, 8.586], [10.87, 8.899, 11.264], [3.484, 3.622, 4.551], [0.484, 10.633, 9.614], [7.079, 8.017, 8.121], [6.663, 3.87, 7.402], [4.851, 0.205, 2.008], [4.987, 9.094, 8.998], [4.79, 5.526, 5.76], [2.474, 6.07, 4.58], [9.43, 7.719, 7.034], [6.658, 1.378, 6.41], [6.041, 7.018, 11.113], [0.547, 4.297, 4.373], [2.253, 4.672, 6.672], [5.007, 8.248, 6.626], [5.099, 6.659, 8.636], [6.651, 10.746, 3.608], [8.802, 2.899, 6.226], [6.616, 2.288, 0.144], [1.292, 2.557, 7.848], [6.632, 3.752, 4.988], [4.549, 2.888, 1.369], [4.556, 11.226, 8.101], [0.582, 1.997, 2.748], [6.861, 11.264, 10.17], [8.41, 3.304, 9.315], [7.595, 7.213, 1.938], [5.994, 2.126, 8.987], [10.736, 8.775, 5.06], [7.548, 0.007, 1.311], [10.819, 6.651, 0.881], [10.94, 4.506, 7.859], [0.085, 6.683, 3.55], [6.585, 4.422, 1.554], [6.739, 5.885, 3.854], [4.084, 1.033, 4.306], [1.818, 4.968, 9.145], [5.71, 8.889, 1.773], [4.431, 1.024, 10.777], [10.751, 1.678, 6.085], [3.216, 3.315, 10.472], [8.562, 5.858, 8.671], [1.105, 11.318, 7.192], [10.758, 4.22, 1.969], [7.699, 9.031, 0.019], [2.221, 11.214, 2.737], [6.587, 2.079, 2.591], [9.424, 10.974, 10.769], [1.497, 8.2, 1.426], [1.497, 4.926, 0.462], [4.225, 9.738, 3.777], [8.891, 7.236, 4.005], [0.319, 6.566, 6.079], [0.248, 11.309, 0.928], [7.371, 6.171, 6.277], [6.646, 8.276, 4.083], [0.454, 8.829, 7.577], [10.424, 4.612, 10.651], [10.425, 8.658, 2.315], [6.033, 4.615, 9.899], [3.78, 5.811, 10.747], [1.868, 1.715, 5.388], [4.092, 2.275, 6.69], [2.249, 1.619, 0.818], [9.852, 2.775, 4.121]], "P": [[5.511, 8.03, 7.978], [0.076, 8.065, 1.153], [6.113, 3.062, 1.444], [7.472, 7.133, 3.461]], "Si": [[7.927, 10.628, 11.221], [10.925, 7.974, 6.504], [3.586, 2.19, 0.216], [1.269, 0.863, 1.839], [1.202, 10.119, 8.243], [10.398, 7.908, 3.748], [11.191, 5.051, 0.633], [2.541, 4.789, 10.553], [5.25, 6.008, 10.133], [8.145, 6.881, 7.538], [0.918, 1.505, 6.67], [3.298, 4.968, 5.448], [10.963, 10.508, 10.972], [11.121, 3.329, 3.272], [6.439, 0.465, 2.385], [3.753, 11.212, 3.221], [7.209, 2.858, 6.208], [6.339, 5.299, 5.383], [5.737, 9.407, 3.332], [6.902, 3.617, 8.974], [5.965, 1.251, 10.37], [6.7, 8.043, 0.802], [1.199, 4.199, 7.859], [0.873, 5.864, 4.699], [3.409, 2.163, 5.255]]}}, "run_times": ["melt and quench on the learned potential PET-MAD-S 1.6 (with VASP's single points, to correct its pressure), 6 runs (98 to 104 atoms): 6,299 to 17,530 s each on 4 vCPUs (AMD EPYC).", "r²SCAN+rVV10 relaxation in VASP, 6 runs (98 to 104 atoms): 308 to 650 s each on 16 vCPUs (AMD EPYC).", "r²SCAN response to a field in VASP, 4 runs (98 to 104 atoms): 1,362 to 2,126 s each on 16 vCPUs (AMD EPYC).", "r²SCAN+rVV10 force constants in VASP, 4 runs (98 to 104 atoms): 585 to 857 s each on 16 vCPUs (AMD EPYC, Intel Xeon).", "r²SCAN+rVV10 elastic constants in VASP, 6 runs (98 to 104 atoms): 996 to 1,556 s each on 16 vCPUs (AMD EPYC).", "HSE06 levels in VASP, 4 runs (98 to 104 atoms): 162 to 208 s each on 16 vCPUs (AMD EPYC, Intel Xeon).", "r²SCAN optical spectrum in VASP, 4 runs (98 to 104 atoms): 327 to 828 s each on 16 vCPUs (AMD EPYC, Intel Xeon).", "r²SCAN response to a field in VASP (again, by damped steps, as the Born charges had missed their sum rule), 3 runs (98 to 104 atoms): 1,257 to 3,255 s each on 16 vCPUs (AMD EPYC, Intel Xeon)."]}